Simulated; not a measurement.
{"formula": "SrCa2GaO", "space_group": "P4/mmm", "property": "relaxed structure and formation energy", "method": {"name": "r²SCAN", "program": "dft", "known_error": "On compounds other than oxides and halides in our tests, it missed measured formation enthalpies by 0.06 eV per atom and volumes by 1.6% on average. Its competing phases and elements may have used any of our builds. Put on one zero, their energies agreed within 0.13 meV per atom in nine of ten, but about one magnetic run in fifty ended in another state."}, "notes": ["A learned potential took the relaxation's first steps, and DFT finished it. No distortion of lower symmetry was looked for, except any that an order of spins or orbitals brings, so the crystal may be unstable against one.", "The hull is built from a list of measured and predicted phases of these elements, in the same method. Most of those were relaxed by a learned potential and then loosely by DFT, which in a few left the potential's cell as it was.", "The states at the Fermi level are averaged over about 0.1 eV.", "The formation energy is relative to fcc Sr (ferromagnetic in r²SCAN, unlike the real metal; the moments lower that metal by about 8 meV per Sr atom), fcc Ca, α-Ga and O₂ molecules.", "Our list of phases has no other structure of this formula, so none was compared."], "structure": {"cell": {"a": 4.762, "c": 5.176}, "sites": [["Sr", "1a", 0, 0, 0], ["Ca", "2e", 0, 0.5, 0.5], ["Ga", "1c", 0.5, 0.5, 0], ["O", "1b", 0, 0, 0.5]], "relaxed_in": "r²SCAN", "before_relaxation": {"source": "a calculated one from the Alexandria database", "space_group": "P4/mmm", "cell": {"a": 4.812, "c": 5.193}, "sites": [["Sr", "1a", 0, 0, 0], ["Ca", "2e", 0, 0.5, 0.5], ["Ga", "1c", 0.5, 0.5, 0], ["O", "1b", 0, 0, 0.5]]}}, "values": {"formation_energy_eV_per_atom": -1.452, "energy_above_hull_meV_per_atom": 61, "cohesive_energy_eV_per_atom": 3.78, "band_gap_eV": 0.0, "states_at_fermi_level_per_eV_per_atom": 0.57, "unenhanced_sommerfeld_coefficient_mJ_per_K2_per_mol_of_atoms": 1.34, "density_g_per_cm3": 3.59, "volume_Å3_per_atom": 23.48, "magnetic_order": "none", "dimensions_of_bonding": 3, "is_polar": false, "nearest_neighbours_Å": {"Ca–O": 2.38, "Sr–O": 2.59, "Sr–Ga": 3.37}, "neighbours": {"Sr": "2 O at 2.59 Å (180° apart) and 4 Ga at 3.37 Å", "Ca": "2 O at 2.38 Å (180° apart), 4 Ca at 3.37 Å, 4 Sr at 3.52 Å and 4 Ga at 3.52 Å", "Ga": "4 Sr at 3.37 Å and 8 Ca at 3.52 Å [cuboctahedron]", "O": "4 Ca at 2.38 Å and 2 Sr at 2.59 Å [OCa₄Sr₂ octahedron]"}, "lowest_mixture_of_other_formulas": [{"formula": "CaO", "space_group": "Fm-3m", "share_of_atoms": 0.4, "formation_energy_eV_per_atom": -3.219, "structure_is_from": "the Materials Project"}, {"formula": "Ca28Ga11", "space_group": "Imm2", "share_of_atoms": 0.279, "formation_energy_eV_per_atom": -0.362, "structure_is_from": "the Materials Project"}, {"formula": "Sr8Ga7", "space_group": "P2_13", "share_of_atoms": 0.26, "formation_energy_eV_per_atom": -0.481, "structure_is_from": "the Materials Project"}, {"formula": "Sr", "share_of_atoms": 0.061}], "energy_above_that_mixture_meV_per_atom": 61}, "notes_on_the_results": {"notes": ["No lower state came from starting with parallel or opposed spins."]}, "run_times": {"relaxation_and_ground_state": ["The learned potential PET-MAD, first guess at the structure, which DFT may not use (5 atoms): 13 s on 4 vCPUs (AMD EPYC).", "r²SCAN single point, 9 runs: from 5 s (5 atoms, 288 k-points, light settings) to 14 s (10 atoms, 144 k-points, spin-polarised, light settings) on 4 vCPUs, summing to 95 s.", "r²SCAN relaxation, 2 runs (5 atoms, 4 steps): 13 s (320 k-points) and 18 s (768 k-points) on 4 vCPUs.", "r²SCAN single point with band energies (5 atoms, 360 k-points, bands at 193 k-points): 9 s on 4 vCPUs (AMD EPYC).", "Together these used 9.9 vCPU-minutes."]}}